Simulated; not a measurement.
{"formula": "Ca5IrAu2", "space_group": "Pbam", "property": "orbital make-up of the electronic states", "method": {"name": "r²SCAN, with Löwdin's projections of the states", "program": "our DFT code", "known_error": "In our tests on 61 crystals, our DFT code and VASP agreed within 0.05 eV on a centre and 1 point on a share nine times in ten, but another choice of orbitals often changes a share by 10 to 60% of itself, and typically moves a centre by 0.1 eV, or by 0.3 for an early metal's d and 0.7 for a metal's p."}, "notes": ["Our DFT code projects the states on free atoms' orbitals, made orthogonal by Löwdin's method, and our own script averages over energy, so counts and shares are approximate.", "A shell's centre is the mean energy of the middle 80% of its filled states, over all its element's atoms, and its marks are the means around their 10% and 90% points. Its count includes its share of the bonds, so a formally empty shell has one too.", "Energies are from the Fermi level, and states are counted down to −12 eV. A shell may have gaps between its marks, so its centre is a mean and needn't be a level. Weight in a distant band can pull a mark far out, and the centre too.", "Densities of states are of both spins, and are converged to about 5%, except beside narrow peaks and in dips. Those at the Fermi level are averaged over about 0.1 eV, so beside a steep edge they take in its tail.", "The empty d shell of Ca is projected on for the shares, and not for the counts.", "The d shell of Ca is wide enough to take in part of the neighbours' states, so its weight at the Fermi level can be too high.", "These states are calculated without spin–orbit coupling, which would split Au 5d and Ir 5d."], "caution": "Some of these results are doubtful; see the notes after them.", "values": {"filled_shells": {"Ir 5d": {"electrons_per_atom": 9.0, "centre_eV": -1.81, "lower_mark_eV": -2.1, "upper_mark_eV": -1.4}, "Au 5d": {"electrons_per_atom": 9.9, "centre_eV": -4.71, "lower_mark_eV": -4.9, "upper_mark_eV": -4.4}}, "states_at_the_fermi_level_per_eV_per_atom": 0.38, "mean_states_per_eV_per_atom_in_ranges_from_the_fermi_level": {"−1.5 to 0 eV": 0.41, "−0.3 to 0 eV": 0.35, "0 to 0.3 eV": 0.44, "0 to 1.5 eV": 0.66}, "shares_at_the_fermi_level_percent": {"Ca 3d": 44, "Ir 5d": 5, "Au 5d": 1, "the rest": 49}, "states_at_the_fermi_level_per_eV_per_atom_of_its_element": {"Ca 3d": 0.27, "Ir 5d": 0.16, "Au 5d": 0.021}}, "structure": {"cell": {"a": 7.655, "b": 12.424, "c": 4.509}, "sites": [["Ca", "2a", 0, 0, 0], ["Ca", "4g", 0.1591, 0.2997, 0], ["Ca", "4h", 0.1712, 0.5845, 0.5], ["Ir", "2c", 0, 0.5, 0], ["Au", "4h", 0.0498, 0.8319, 0.5]], "relaxed_in": "r²SCAN", "starting_structure": "a calculated one from the Alexandria database"}, "ground_state": {"method": "r²SCAN", "program": "our DFT code", "energy_above_hull_meV_per_atom": 38, "magnetic_order": "none"}, "notes_on_the_results": {"notes": ["Within 1.5 eV of the Fermi level the density of states, per eV and atom and averaged over about 0.1 eV, is highest (0.93) at +1.30 eV. Within 1.5 eV of the Fermi level it is lowest (0.22) at −1.40 eV.", "The rest of the states lies in shells that aren't named, such as most elements' outer s, or in no orbital, as between the atoms. At the Fermi level it is so large that the named shells are a poor description. Most metals' empty p shells aren't projected on, so their neighbours' counts and shares take in part of that weight."]}, "run_times": {"this_property": ["Our DFT code, r²SCAN single point with density of states, 2 runs (16 atoms, 120 k-points, 810-point k-mesh for the density of states): 33 to 41 s each on 16 vCPUs (AMD EPYC).", "Of these, the runs added for the analysis of the shells (methods run: r²SCAN) used 8.8 vCPU-minutes.", "Of these, the runs added for the analysis of the Fermi level (methods run: r²SCAN) used 11 vCPU-minutes.", "A calculation may also rest on runs that weren't added for it."]}}